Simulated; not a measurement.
{"formula": "MgCdSeS", "space_group": "R3m", "property": "surface energy and band edges", "of": {"face": "(0 1 -1 8)", "terminations": ["CdS, with MgSe at 0.14 Å beneath it as cut", "MgSe, with CdS at 0.14 Å beneath it as cut"]}, "method": {"name": "r²SCAN+rVV10 on a slab", "program": "dft"}, "notes": ["The cut breaks 2.0 Cd–S (2.54 Å), 2.0 Cd–Se (2.61 Å), 2.0 Mg–S (2.49 Å) and 2.0 Mg–Se (2.57 Å) bonds per nm², for the two new faces together.", "The slab's two sides differ, so its energy and stress are their means, and any pair of numbers is in the order of the terminations.", "The slab is bare and stoichiometric. A learned potential (PET-OMat) chose its cut.", "The remaining notes are on the crystal's structure and ground state.", "The gap in r²SCAN+rVV10 is typically 20 to 30% too narrow, by our tests."], "caution": "Some of these results are doubtful; see the notes after them.", "structure": {"cell": {"a": 4.15, "c": 20.441}, "sites": [["Mg", "3a", 0, 0, 0], ["Cd", "3a", 0, 0, 0.4907], ["Se", "3a", 0, 0, 0.8745], ["S", "3a", 0, 0, 0.3667]], "relaxed_in": "r²SCAN+rVV10", "starting_structure": "a calculated one from the Alexandria database", "slab": {"atoms": 40, "thickness_A": 20.8, "surface_cell": {"a": 4.15, "b": 11.76, "gamma": 90.0}}}, "values": {"mean_surface_energy_J_per_m2": null, "ionisation_energy_eV": null, "electron_affinity_eV": null}, "ground_state": {"method": "r²SCAN+rVV10", "program": "dft", "energy_above_hull_meV_per_atom": 68, "magnetic_order": "none"}, "notes_on_the_results": {"notes": ["As cut, the slab has an electric field inside, from a polar cut or from charge that passes between its sides, and it wasn't relaxed. Another termination of this face needn't have one. Such a field tilts a slab's levels, and makes its energy depend on its thickness. So its figures are unreliable, and none is given as a value."], "on_the_method": {"known_error": "None applies, since it gives no value."}}, "run_times": {"this_property": ["The learned potential PET-OMat, first guess at the structure, which DFT may not use (4 atoms): 8 s on 4 vCPUs (AMD EPYC).", "The learned potential PET-OMat, screening and relaxations of candidate slabs, 5 runs (at most 128 atoms): from 32 s (1 face) to 2.1 min (12 faces) on 16 vCPUs (Intel Xeon), summing to 5.3 min.", "r²SCAN+rVV10 relaxation in a fixed cell, 4 runs (cell with vacuum): from 13 s (28 atoms, 8 k-points, 6 steps) to 60 s (40 atoms, 9 k-points, 5 steps) on 16 vCPUs, summing to 1.9 min.", "r²SCAN+rVV10 single point, 13 runs (cell with vacuum): from 12 s (28 atoms, 9 k-points) to 4.2 min (40 atoms, 64 k-points) on 16 vCPUs, summing to 17 min.", "r²SCAN+rVV10 single point, 10 runs: from 10 s (4 atoms, 117 k-points) to 2.9 min (4 atoms, 2,112 k-points) on 4 vCPUs (Intel Xeon), summing to 8.9 min.", "r²SCAN+rVV10 single point with band energies, 2 runs (cell with vacuum): 22 s (28 atoms, 15 k-points, bands at 26 k-points) and 31 s (40 atoms, 9 k-points, bands at 20 k-points) on 16 vCPUs (AMD EPYC).", "r²SCAN+rVV10 single point with band energies, 2 runs (4 atoms, bands at 1 k-point): 7 s (64 k-points) and 8 s (108 k-points) on 4 vCPUs (Intel Xeon).", "HSE06 single point, 3 runs: from 8 s (4 atoms, 108 k-points) to 49 s (28 atoms, 4 k-points, cell with vacuum) on 16 vCPUs, summing to 79 s.", "Together these used 7.7 vCPU-hours.", "These runs were for 7 cuts of its faces together."]}}